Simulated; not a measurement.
{"title": "The resistivity that dilute V adds to CoSi2", "method": "Plane-wave PAW DFT in our DFT code, at 570 eV with a Fermi–Dirac smearing of 0.1 eV. In a small cell of 81 sites, r²SCAN relaxed each defect from one or more shaken starts with no symmetry, and the lowest end was searched for lower electronic and magnetic states in each functional but LAK, which is run without spin, and only where r²SCAN finds no moment. A moment that gains under 0.01 eV is dropped. That form, and up to two within 0.2 eV of it, were then relaxed with their symmetry held in a large cell of 192 sites at the crystal's own lattice, which chose between them. The resistivity is that of a lone defect in the infinite metal, to all orders in the large cell's self-consistent potential (on 4×4×4 k-points), and is averaged over its equivalent sites and orientations. One at.% is one defect for each 100 of the crystal's atoms. At the Co site, a separate search in that small cell began with the guest in holes beside the empty site, or in the place of an unlike neighbour that had moved onto it. A few of its lowest new ends were further starts, and were ranked in the large cell too. One is taken if it's lower by about 0.02 eV or more. At the Co site, a lower form of another sort, with the guest well off that site or a host atom off its own, is given separately, as a pair. Its gain is from the final runs, while the energies of the next lowest ends are the relaxations', so the two can differ. PBEsol, RPBE and LAK take the same structure, scaled to their own volume of the crystal. It's the cold, dilute limit, with no phonons, clusters or Kondo effect, and with no spin–orbit coupling unless that is named.", "our tests": "In our r²SCAN tests on about ten symmetric defects in six good metals, a denser mesh or a smearing of 0.04 eV changed the resistivity by at most 2%, and a cell of half the size by at most 4% (or 5% for one very weak scatterer). On 28 impurities' places, about twice as many fresh starts of the same kinds found nothing lower by more than about 0.01 eV, but other kinds of start often did. The functionals' spread is no bound on the error. Every guest between the sites also had a separate search, which began with it in a host atom's place. That found a lower form for about one in twelve, all in compounds, and their records give that form or tell of it. About half of all the guests between the sites also had a wider search in VASP, which led to a form lower than ours for about 4% of them, so some of the rest probably have one too. Where H, B, C, N, O, F, P, S, Cl or Ar stands for a host atom, it was also searched from farther off that site. That found a lower form or pair at about one site in five, as their records say. Other guests had that search only in a few roomy hosts. About 600 of the searched sites also had a wider search in VASP, which led to a still lower form or pair at about 4% of them, so some of the rest probably have one too.", "lab check": "This method passed its lab check on elemental metals. The main method differed from the measured residual resistivities of 67 solutes and vacancies, in 12 elemental metals, by 30% on average, where our limit for passing is 35%. The 6 vacancies were off by a factor of 1.6 on average (5 too high), and the 12 solutes in cobalt by a factor of 1.6 on average (11 too low). The worst was a magnetic solute, too low by a factor of 4.9 in r²SCAN, but within a quarter in three other functionals. The main method differed from 6 less certain values, among them Ru's only two, by a factor of 2.3 on average. We found no measurement for Rh, Ir or a compound.", "host": {"formula": "CoSi2", "structure": "fluorite", "space group": "Fm-3m (225)", "a, b and c in r²SCAN, Å": [5.316, 5.316, 5.316]}, "defects": [{"defect": "V between the sites", "the added resistivity in the dilute limit, in µΩ·cm per at.%, as a mean over directions": {"r²SCAN": 10.5, "PBEsol": 10.5, "RPBE": 10.5, "LAK": 10.3}, "the methods' range, as % of their mean": 2, "that resistivity from the small cell, in r²SCAN": {"relaxed": 10.8}, "the relaxed defect, in r²SCAN": {"nearest atoms' distances from it, Å (and those of their sites in the perfect crystal)": ["8 Si at 2.44 (2.30)", "6 Co at 2.62 (2.66)"], "largest move of a host atom, Å": 0.14, "swelling of the crystal at a fixed number of sites, Å³, from the stress": 8.8, "Bader charge, e": 0.97, "host atoms' median Bader charges, e": {"Co": -1.16, "Si": 0.58}}, "search": {"starts": 1}}, {"defect": "V on the Co site", "the added resistivity in the dilute limit, in µΩ·cm per at.%, as a mean over directions": {"r²SCAN": 25.1, "PBEsol": 25.4, "RPBE": 25.4, "LAK": 25.1}, "the methods' range, as % of their mean": 1, "that resistivity from the small cell, in r²SCAN": {"relaxed": 24.9, "with the host's atoms left on their sites": 22.8}, "the relaxed defect, in r²SCAN": {"nearest atoms' distances from it, Å (and those of their sites in the perfect crystal)": ["1 Si at 2.35 (1.78)", "3 Si at 2.39 (2.18)", "3 Si at 2.53 (2.53)", "1 Si at 2.64 (2.83)"], "largest move of a host atom, Å": 0.57, "distance from the site's middle, Å": 0.52, "swelling of the crystal at a fixed number of sites, Å³, from the stress": 8.5, "Bader charge, e": 0.69, "host atoms' median Bader charges, e": {"Co": -1.17, "Si": 0.58}}, "search": {"starts": 1}, "doubts": ["Some of these results are doubtful; see the notes after them."], "notes_on_the_results": {"doubts": ["In r²SCAN it's only metastable, since the same atoms are 1.35 eV lower as a pair: V in a hole 2.7 Å from a vacancy on the Co site."]}}, {"defect": "V on the Si site", "the added resistivity in the dilute limit, in µΩ·cm per at.%, as a mean over directions": {"r²SCAN": 9.86, "PBEsol": 10.1, "RPBE": 9.86, "LAK": 9.62}, "the methods' range, as % of their mean": 5, "that resistivity from the small cell, in r²SCAN": {"relaxed": 9.78, "with the host's atoms left on their sites": 9.78}, "the relaxed defect, in r²SCAN": {"nearest atoms' distances from it, Å (and those of their sites in the perfect crystal)": ["4 Co at 2.29 (2.30)", "6 Si at 2.67 (2.66)"], "largest move of a host atom, Å": 0.01, "swelling of the crystal at a fixed number of sites, Å³, from the stress": 2.7, "Bader charge, e": 1.17, "host atoms' median Bader charges, e": {"Co": -1.16, "Si": 0.58}}, "search": {"starts": 1}}], "lower pairs": [{"defect": "V in a hole 2.7 Å from a vacancy on the Co site", "the added resistivity in the dilute limit, in µΩ·cm per at.%, as a mean over directions": {"r²SCAN": 20.5, "PBEsol": 20.2, "RPBE": 20.6, "LAK": 21.2}, "the methods' range, as % of their mean": 5, "its energy less that of V on the Co site, which has the same atoms, eV": {"r²SCAN": -1.35, "PBEsol": -1.44, "RPBE": -1.18}, "that resistivity from the small cell, in r²SCAN": {"relaxed": 20.5, "with the host's atoms left on their sites": 21.6}, "the relaxed defect, in r²SCAN": {"nearest atoms' distances from it, Å (and those of their sites in the perfect crystal)": ["4 Si at 2.41 (2.30)", "4 Si at 2.44 (2.30)", "1 Co at 2.62 (2.66)", "4 Co at 2.63 (2.66)"], "largest move of a host atom, Å": 0.13, "distance from the site's middle, Å": 2.66, "swelling of the crystal at a fixed number of sites, Å³, from the stress": 5.8, "Bader charge, e": 0.89, "host atoms' median Bader charges, e": {"Co": -1.16, "Si": 0.58}}, "search": {"starts": 2, "of which ended in this form": 1, "next lowest ends, in r²SCAN": [{"eV higher, in the large cell": 1.32, "nearest atoms": {"Si": 8}, "shortest distance, Å": 2.35}]}, "doubts": ["Some of these results are doubtful; see the notes after them."], "notes_on_the_results": {"doubts": ["In r²SCAN the pair is hardly bound, if at all, as its energy is +0.02 eV against two separate defects, V between the sites and a vacancy on the Co site."]}}], "where it sits": {"about": "Each place's energy over the lowest one's, in eV, with any host atom that it replaces returned to the crystal. Vibrations are left out, and this doesn't say how much dissolves. The energies depend on the host's chemical potentials, and are given at the two outer bounds, where one of its own point defects costs nothing. A compound that forms a second phase first can stop an eV or more short of either. A functional is left out if those defects lack it, or if in it they would form by themselves. A place that is lowest at both bounds is lowest at any composition, and otherwise these don't settle it.", "at the bound that is rich in Co": {"between the sites": {"r²SCAN": 0.0, "PBEsol": 0.0, "RPBE": 0.0}, "on the Co site": {"r²SCAN": 2.81, "PBEsol": 2.78, "RPBE": 2.57}, "on the Si site": {"r²SCAN": 0.69, "PBEsol": 0.88, "RPBE": 0.57}, "in a hole 2.7 Å from a vacancy on the Co site": {"r²SCAN": 1.46, "PBEsol": 1.34, "RPBE": 1.39}}, "at the bound that is rich in Si": {"between the sites": {"r²SCAN": 0.0, "PBEsol": 0.0, "RPBE": 0.0}, "on the Co site": {"r²SCAN": 1.87, "PBEsol": 1.92, "RPBE": 1.67}, "on the Si site": {"r²SCAN": 1.16, "PBEsol": 1.31, "RPBE": 1.02}, "in a hole 2.7 Å from a vacancy on the Co site": {"r²SCAN": 0.53, "PBEsol": 0.49, "RPBE": 0.49}}, "halfway between those": {"between the sites": {"r²SCAN": 0.0, "PBEsol": 0.0, "RPBE": 0.0}, "on the Co site": {"r²SCAN": 2.34, "PBEsol": 2.35, "RPBE": 2.12}, "on the Si site": {"r²SCAN": 0.92, "PBEsol": 1.1, "RPBE": 0.79}, "in a hole 2.7 Å from a vacancy on the Co site": {"r²SCAN": 0.99, "PBEsol": 0.91, "RPBE": 0.94}}}, "series": ["The resistivity of V between the sites in conductors for wiring", "The resistivity of foreign atoms between the sites of CoSi2", "The resistivity of V in place of an atom in conductors for wiring", "The resistivity of foreign atoms on the Co site of CoSi2", "The resistivity of foreign atoms on the Si site of CoSi2", "The resistivity of V paired with a vacancy or a displaced atom in conductors for wiring"], "structures, in r²SCAN": {"crystal": {"primitive vectors, Å": [[0.0, 2.658, 2.658], [2.658, 0.0, 2.658], [2.658, 2.658, 0.0]], "atoms, Å": ["Co 0 0 0", "Si 1.329 1.329 1.329", "Si 3.987 3.987 3.987"], "supercell, in primitive vectors": [[4, 0, 0], [0, 4, 0], [0, 0, 4]]}, "V between the sites": {"place in the crystal, Å": [2.658, 2.658, 2.658], "nearest atoms, from there": ["V 0 0 0", "Si -1.41 -1.41 -1.41", "Si 1.41 1.41 1.41", "Si 1.41 1.41 -1.41", "Si -1.41 -1.41 1.41", "Si 1.41 -1.41 1.41", "Si -1.41 1.41 -1.41", "Si -1.41 1.41 1.41", "Si 1.41 -1.41 -1.41", "Co 0 0 -2.62", "Co 0 -2.62 0", "Co 2.62 0 0", "Co -2.62 0 0", "Co 0 2.62 0", "Co 0 0 2.62"]}, "V on the Co site": {"place in the crystal, Å": [0.0, 0.0, 0.0], "nearest atoms, from there": ["V 0.303 0.303 0.303", "Si -1.222 -1.222 -1.222", "Si -1.324 -1.324 1.354", "Si -1.324 1.354 -1.324", "Si 1.354 -1.324 -1.324", "Si -1.522 1.394 1.394", "Si 1.394 -1.522 1.394", "Si 1.394 1.394 -1.522", "Si 1.658 1.658 1.658", "Co -2.62 -2.62 -0.003", "Co -2.62 -0.003 -2.62", "Co -0.003 -2.62 -2.62", "Co 2.629 2.629 -0.02", "Co 2.629 -0.02 2.629", "Co -0.02 2.629 2.629", "Co -0.013 -2.697 2.691", "Co -0.013 2.691 -2.697", "Co -2.697 -0.013 2.691", "Co -2.697 2.691 -0.013", "Co 2.691 -0.013 -2.697", "Co 2.691 -2.697 -0.013", "Si -3.982 -1.321 -1.321", "Si -1.321 -3.982 -1.321", "Si -1.321 -1.321 -3.982"]}, "V on the Si site": {"place in the crystal, Å": [1.329, 1.329, 1.329], "nearest atoms, from there": ["V 0 0 0", "Co -1.324 -1.324 -1.324", "Co 1.324 1.324 -1.324", "Co 1.324 -1.324 1.324", "Co -1.324 1.324 1.324", "Si 0 0 2.67", "Si 0 2.67 0", "Si -2.67 0 0", "Si 2.67 0 0", "Si 0 -2.67 0", "Si 0 0 -2.67", "Si 2.659 2.659 -0.002", "Si -2.659 -2.659 -0.002", "Si 2.659 -0.002 2.659", "Si 0.002 -2.659 2.659", "Si -2.659 -0.002 -2.659", "Si 0.002 2.659 -2.659", "Si -0.002 2.659 2.659", "Si -2.659 0.002 2.659", "Si -2.659 2.659 0.002", "Si -0.002 -2.659 -2.659", "Si 2.659 0.002 -2.659", "Si 2.659 -2.659 0.002"]}, "V in a hole 2.7 Å from a vacancy on the Co site": {"place of the site that lost its atom, Å": [0.0, 0.0, 0.0], "nearest atoms, from there": ["Si 1.339 1.312 1.312", "Si 1.339 -1.312 -1.312", "Si 1.339 -1.312 1.312", "Si 1.339 1.312 -1.312", "Si -1.271 -1.392 1.392", "Si -1.271 1.392 -1.392", "Si -1.271 1.392 1.392", "Si -1.271 -1.392 -1.392", "V -2.657 0 0", "Co 2.637 2.631 0", "Co 2.637 0 2.631", "Co 2.637 0 -2.631", "Co 2.637 -2.631 0", "Co 0.013 -2.635 2.635", "Co 0.013 2.635 -2.635", "Co 0.013 2.635 2.635", "Co 0.013 -2.635 -2.635", "Co -2.648 -2.625 0", "Co -2.648 0 -2.625", "Co -2.648 0 2.625", "Co -2.648 2.625 0", "Si -4.065 1.407 -1.407", "Si -4.065 -1.407 1.407", "Si -4.065 -1.407 -1.407", "Si -4.065 1.407 1.407", "Co -5.278 0 0"]}}, "run_times": ["r²SCAN relaxation of the perfect crystal in our DFT code (3 atoms): 4 s on 8 vCPUs (AMD EPYC).", "r²SCAN relaxations from several starts, without symmetry, in our DFT code, 4 runs (81 to 82 atoms): 422 to 1,253 s each on 16 vCPUs (AMD EPYC, Intel Xeon, Intel Xeon Platinum 8488C).", "r²SCAN search for lower electronic states in our DFT code, 4 runs (81 to 82 atoms): 265 to 840 s each on 16 vCPUs (AMD EPYC, Intel Xeon, Intel Xeon 6975P-C).", "PBEsol stresses of the perfect crystal, for its volume, in our DFT code (3 atoms): 7 s on 8 vCPUs (AMD EPYC).", "PBEsol search for lower electronic states in our DFT code, 4 runs (81 to 82 atoms): 136 to 325 s each on 16 vCPUs (AMD EPYC, Intel Xeon, Intel Xeon 6975P-C).", "RPBE stresses of the perfect crystal, for its volume, in our DFT code (3 atoms): 8 s on 8 vCPUs (AMD EPYC).", "RPBE search for lower electronic states in our DFT code, 4 runs (81 to 82 atoms): 197 to 458 s each on 16 vCPUs (Intel Xeon, Intel Xeon 6975P-C).", "r²SCAN relaxation in our DFT code, 4 runs (192 to 193 atoms): 81 to 248 s each on 16 vCPUs (AMD EPYC, Intel Xeon, Intel Xeon 6975P-C).", "r²SCAN residual resistivity in our DFT code, 11 runs (81 to 193 atoms): 38 to 771 s each on 16 vCPUs (AMD EPYC, AMD EPYC 9755, Intel Xeon, Intel Xeon 6975P-C, Intel Xeon Platinum 8488C).", "PBEsol residual resistivity in our DFT code, 4 runs (192 to 193 atoms): 164 to 355 s each on 16 vCPUs (AMD EPYC, Intel Xeon).", "RPBE residual resistivity in our DFT code, 4 runs (192 to 193 atoms): 245 to 528 s each on 16 vCPUs (AMD EPYC, Intel Xeon, Intel Xeon 6975P-C).", "LAK stresses of the perfect crystal, for its volume, in our DFT code (3 atoms): 12 s on 8 vCPUs (AMD EPYC).", "LAK residual resistivity in our DFT code, 4 runs (192 to 193 atoms): 211 to 720 s each on 16 vCPUs (AMD EPYC, Intel Xeon).", "r²SCAN single point on the perfect supercell in our DFT code, 2 runs (81 to 192 atoms): 10 to 18 s each on 16 vCPUs (AMD EPYC).", "PBEsol single point on the perfect supercell in our DFT code (192 atoms): 19 s on 16 vCPUs (AMD EPYC).", "RPBE single point on the perfect supercell in our DFT code (192 atoms): 17 s on 16 vCPUs (AMD EPYC).", "r²SCAN stresses of the perfect crystal, for its volume, in our DFT code (3 atoms): 13 s on 8 vCPUs (AMD EPYC)."]}